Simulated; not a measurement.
{"formula": "YMg2", "space_group": "Pnma", "property": "electric field gradients and quadrupole couplings", "method": {"name": "r²SCAN", "program": "dft", "known_error": "In our tests on 74 crystals, 83 quadrupole couplings of various elements lay typically 10% from the measured ones, and within 25% four times in five, though small ones can be far off."}, "notes": ["The gradients are for atoms at rest. Vzz is the tensor's principal value of largest size. A coupling is the size of eQVzz/h, for the isotope's tabulated quadrupole moment Q (Stone, IAEA, INDC(NDS)-0833, 2021). A site's number counts its element's sites in the structure's order."], "caution": "Some of these results are doubtful; see the notes after them.", "values": {"sites": {"Y": {"Vzz_1e21_V_per_m2": -2.43, "asymmetry": 0.74}, "Mg1": {"Vzz_1e21_V_per_m2": 0.73, "asymmetry": 0.28, "Vzz_axis": "along a (towards a neighbouring Mg)", "isotope": "25Mg", "quadrupole_coupling_size_MHz": 3.53, "highest_NQR_line_MHz": 1.04}, "Mg2": {"Vzz_1e21_V_per_m2": 0.37, "asymmetry": 0.78, "Vzz_axis": "along its bonds to Mg and Y", "isotope": "25Mg", "quadrupole_coupling_size_MHz": 1.77, "highest_NQR_line_MHz": 0.486}}}, "structure": {"cell": {"a": 6.428, "b": 5.109, "c": 9.434}, "sites": [["Y", "4c", 0.176, 0.25, 0.0779], ["Mg", "4c", 0.0399, 0.25, 0.7333], ["Mg", "4c", 0.1707, 0.25, 0.4116]], "relaxed_in": "r²SCAN", "starting_structure": "a calculated one from the Alexandria database"}, "ground_state": {"method": "r²SCAN", "program": "dft", "energy_above_hull_meV_per_atom": 28, "magnetic_order": "none"}, "notes_on_the_results": {"notes": ["At Y, a coarser mesh of k-points may change the gradient by up to a quarter, or by 0.04 × 10²¹ V/m² where it is small.", "The remaining notes are on the crystal's structure and ground state.", "The crystal lies 28 meV per atom above another structure of this formula, a measured one (COD 1538856) in space group P6_3/mmc."]}, "run_times": {"this_property": ["r²SCAN single point with electric field gradients, 2 runs (12 atoms): 3 s (280 k-points) and 11 s (630 k-points) on 16 vCPUs."]}}